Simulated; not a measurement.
{"formula": "Y2TiRh4Ge3", "space_group": "P-4m2", "property": "Bader charges", "method": {"name": "r²SCAN, with Bader's analysis of the density", "program": "our DFT code", "known_error": "In our tests on over 100 crystals, our DFT code's and VASP's mean charges of an element differed by 0.01 e in the median, and by about 0.3 e at most, in perchlorates, where our DFT code's match a calculation with all the electrons."}, "notes": ["Sites are numbered by element in the order of the structure's list, and are given only where an element's atoms differ by 0.05 e or more.", "A Bader charge is not an oxidation state: in a salt it's usually smaller, and in an alloy it also counts how the atoms share the space.", "Our own script averages the atoms' charges, and gives any maximum of the density on a bond between two like atoms of a non-metal or metalloid to those atoms.", "Electrons between the atoms, as in an electride, count as an atom's unless the density has a maximum there."], "values": {"mean_charges_e": {"Y": 1.77, "Ti": 1.34, "Rh": -1.08, "Ge": -0.18}, "charges_of_unlike_sites_e": {"Rh1": -0.69, "Rh2": -0.7, "Rh3": -1.47, "Ge1": -0.31, "Ge2": -0.12}, "mean_basin_volumes_Å3": {"Y": 15.4, "Ti": 11.0, "Rh": 20.9, "Ge": 16.9}}, "structure": {"cell": {"a": 4.068, "c": 10.657}, "sites": [["Y", "2g", 0, 0.5, 0.2603], ["Ti", "1a", 0, 0, 0], ["Rh", "1c", 0.5, 0.5, 0.5], ["Rh", "1d", 0, 0, 0.5], ["Rh", "2g", 0, 0.5, 0.8581], ["Ge", "1b", 0.5, 0.5, 0], ["Ge", "2g", 0, 0.5, 0.6287]], "relaxed_in": "r²SCAN", "starting_structure": "a calculated one from the Alexandria database"}, "ground_state": {"method": "r²SCAN", "program": "our DFT code", "energy_above_hull_meV_per_atom": 21, "magnetic_order": "none"}, "run_times": {"this_property": ["Our DFT code, r²SCAN single point with Bader charges (10 atoms, 486 k-points): 51 s on 4 vCPUs (AMD EPYC)."]}}